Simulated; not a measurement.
{"formula": "ZrTaC", "space_group": "P3m1", "property": "Bader charges", "method": {"name": "r²SCAN, with Bader's analysis of the density", "program": "our DFT code", "known_error": "In our tests on over 100 crystals, our DFT code's and VASP's mean charges of an element differed by 0.01 e in the median, and by about 0.3 e at most, in perchlorates, where our DFT code's match a calculation with all the electrons."}, "notes": ["A Bader charge is not an oxidation state: in a salt it's usually smaller, and in an alloy it also counts how the atoms share the space.", "Our own script averages the atoms' charges, and gives any maximum of the density on a bond between two like atoms of a non-metal or metalloid to those atoms.", "Electrons between the atoms, as in an electride, count as an atom's unless the density has a maximum there.", "The values leave out spin–orbit coupling."], "caution": "The crystal's structure or ground state is in some doubt; see the notes after the results.", "values": {"mean_charges_e": {"Zr": 1.42, "Ta": 0.63, "C": -2.05}, "mean_basin_volumes_Å3": {"Zr": 14.5, "Ta": 18.9, "C": 12.6}}, "structure": {"cell": {"a": 3.197, "c": 5.188}, "sites": [["Zr", "1a", 0, 0, 0], ["Ta", "1b", "1/3", "2/3", 0.4936], ["C", "1c", "2/3", "1/3", 0.266]], "relaxed_in": "r²SCAN", "starting_structure": "a calculated one from the Alexandria database"}, "ground_state": {"method": "r²SCAN", "program": "our DFT code", "energy_above_hull_meV_per_atom": 93, "magnetic_order": "ferromagnetic", "kind_of_order_is_decided_in_this_method": false}, "notes_on_the_results": {"notes": ["The remaining notes are on the crystal's structure and ground state.", "The magnetic order is undecided, since a rougher run with opposed spins, which are slight within the atomic spheres, ended near or below parallel spins and wasn't followed up. DFT often gives a metal weak moments that the real one lacks, so this one's may not be real."]}, "run_times": {"this_property": ["Our DFT code, r²SCAN single point with Bader charges (3 atoms, 5,616 k-points, spin-polarised): 96 s on 4 vCPUs (AMD EPYC)."]}}